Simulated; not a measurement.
{"formula": "HoPtAs", "space_group": "P6_3/mmc", "property": "phonon-limited electrical resistivity", "method": {"name": "Harmonic phonons and their coupling to the electrons by linear response in r²SCAN, without spin–orbit coupling, and then the Boltzmann equation, whose result our own script scales to the converged plasma energy", "program": "our DFT code", "known_error": "In our tests it gave 0.35 to 1.6 times the measured resistivities of 37 compounds, and typically 0.85 times, but no crystal in those tests has 4f moments."}, "notes": ["The mesh of phonons stands for a supercell 13 Å wide. The electrons' smearing of 0.4 eV, with which the phonons were calculated, can hide a weak charge-density wave. For the sums over the Fermi surface, the phonons and their coupling were interpolated onto a much denser mesh.", "The resistivity that is given without an axis is the inverse of the conductivity's mean over directions, the mean free path is a mean too, and the plasma energy a root mean square.", "The 4f moments of Ho, which would scatter the carriers too, are left out. Spin–orbit coupling is left out, which may matter with Pt.", "In our tests on 20 superconductors, λ in r²SCAN was typically 1.5 times the value inferred from experiment.", "The remaining notes are on the crystal's structure and ground state.", "Ho is calculated as trivalent, with its 4f electrons held in the core, so their moment and levels are left out. Its PAW file is pslibrary's, regenerated with an added f projector that was set by agreement with VASP.", "The ground state's values with spin–orbit coupling are our DFT code's without it, plus the changes that VASP finds in r²SCAN, since our DFT code can't add it with our PAW files that hold 4f electrons in the core."], "caution": "The crystal's structure or ground state is in some doubt; see the notes after the results.", "structure": {"cell": {"a": 4.257, "c": 15.139}, "sites": [["Ho", "2a", 0, 0, 0], ["Ho", "2b", 0, 0, 0.25], ["Pt", "4f", "1/3", "2/3", 0.1362], ["As", "4f", "1/3", "2/3", 0.6159]], "relaxed_in": "r²SCAN", "starting_structure": "a calculated one from the Materials Project"}, "values": {"resistivity_300K_microohm_cm": 45, "resistivity_by_axis_300K_microohm_cm": {"a": 49, "c": 38}, "resistivity_rise_300K_percent_per_K": 0.35, "resistivity_77K_microohm_cm": 9.4, "resistivity_of_8nm_wire_along_best_of_three_axes_300K_microohm_cm": 51, "current_weighted_mean_free_path_300K_nm": 8.7, "drude_lifetime_300K_fs": 11, "electronic_thermal_conductivity_by_wiedemann_franz_300K_W_per_m_K": 16, "plasma_energy_eV": 3.1, "plasma_energy_by_axis_eV": {"a": 2.7, "c": 3.8}, "root_mean_square_fermi_speed_1e6_m_per_s": 0.59, "states_of_both_spins_at_fermi_level_per_eV_per_atom": 0.21, "electron_phonon_coupling_lambda": 0.34, "transport_electron_phonon_coupling": 0.37, "phonon_energy_below_which_half_of_the_transport_coupling_lies_meV": 9.7, "phonon_energy_below_which_half_of_the_resistivity_at_77K_lies_meV": 8.0}, "ground_state": {"method": "r²SCAN", "program": "our DFT code", "energy_above_hull_meV_per_atom": 0, "magnetic_order_without_4f_moments": "none"}, "notes_on_the_results": {"notes": ["In μΩ cm, the resistivity is 1207 times the transport coupling, λ_tr, over the square of the plasma energy in eV, times 0.98 for how fully 300 K excites the phonons, and times 0.98 for the rest: the current favours the states that scatter least, and the bands change within kT of the Fermi level. The rise with temperature and the value at 77 K are by Ziman's formula, which at 77 K lay 10 to 80% above the full Boltzmann equation in our tests.", "The wire is a square one along c, the best of three directions at right angles, whose walls scatter every electron diffusely. Wires in other directions may differ: in our two tests on cubic metals, they gave up to 7% more in NiAl, and about twice as much in ReO₃.", "The mean free path isn't scaled to the converged plasma energy, and its convergence with the mesh for the Fermi surface wasn't checked. With an eighth of the points on the mesh for the Fermi surface, the resistivity comes out 4% higher, and changes by up to 7% along single directions, and the wire's differs by 6%. That is usually mostly the coarser mesh's own error, and no error bar. The full mesh's density of states is within 3% of the converged one. The phonons' own mesh wasn't refined. The phonons were calculated directly at none of the wavevectors that would double the primitive cell, so an instability there could be missed.", "The remaining notes are on the crystal's structure and ground state.", "Learned potentials relaxed some other structures of this formula and put them higher, and DFT didn't calculate them, so one may still be lower."]}, "run_times": {"this_property": ["Our DFT code, r²SCAN single point, 2 runs (12 atoms): 10 s (54 k-points) and 21 s (576 k-points) on 4 vCPUs (AMD EPYC).", "Our DFT code, r²SCAN relaxation (12 atoms, 243 k-points, 2 steps): 10 s on 16 vCPUs (AMD EPYC).", "Our DFT code, r²SCAN DFPT electron–phonon coupling with its ground state, Boltzmann resistivity and Eliashberg equations (12 atoms, 243 k-points, 9-point q-mesh, 4,608-point fine k- and q-mesh): 65 min on 60 vCPUs (Intel Xeon).", "Together these used 65 vCPU-hours."]}}